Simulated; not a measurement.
{"series": "A molecule breaks one of a surface atom's bonds (the etchant: HF; the surface: amorphous SiO₂ with 4.1 F per nm²; the site: 2; the bond: to *O (a back bond); the atom's end groups: F₃; the atom's bonds to the solid: 1; the earlier steps: 1 × HF)", "what_changes": "the proton's relay", "about": "These values are gathered from the members' own records, and the series may have further members that aren't given here. A pair of members is compared in the methods that have both. The methods disagree on it if two put it in opposite orders, each by more than any stated margin, and it's otherwise too close to tell if one is within that margin. Signs are counted likewise. A percentage is null where the mean size is within the margin. Agreement between methods doesn't show that they're right.", "quantities": [{"quantity": "the barrier from the lowest earlier minimum on the surface to the saddle, in eV", "methods_and_checks": ["Plane-wave PAW DFT on slabs in VASP 6.6.1, with no zero-point terms. A learned potential proposed the structures, r²SCAN+rVV10 converged them, and any other method is a single point on those. Where 17 saddles from the same search were set against experiments, mostly for small molecules on silicon and metals, r²SCAN+rVV10's energy from the gas was off by 0.38 eV on average (70% of their mean size), and too low in 16. Against seven measured activation energies of eliminations from silanes, halodisilanes and germanes in the gas, r²SCAN+rVV10 with zero-point terms was off by 0.18 eV on average (8%), and missed our mark on the changes between like reactions (0.28 eV off, or about 100% of their mean size). On those molecules ωB97M-V (7%) and CCSD(T) (5%) met our marks. The highest step of one atom's removal didn't predict the measured activation energies of eight whole etches of Si and SiO₂, and missed our mark. Three of those, all by halogens or their atoms, had a stage for which no path to a stable product was found, and the other five were off by 0.8 eV on average (about 80%). These checks, and any counts of repeated searches, are from calculations in our DFT code, another code. The quickest 26 of 28 steps that were searched afresh in both codes had the same sort of outcome, though in one a search found only a part of the path. Their r²SCAN+rVV10 barriers and other energies differed by a mean 0.018 eV (under 2%), and by at most 0.05 eV but for two reaction energies (0.13 and 0.28 eV), whose searches probably found different products. The other 2 weren't compared. RPBE has no dispersion term, so can put a state that dispersion binds, as it does a large adsorbed molecule, far too high. The methods' agreement is therefore also counted without it. A value “on a cluster” is a hybrid's on the slab, corrected to the named method on a cluster that is cut from it, and so isn't independent of that hybrid's."], "members": [{"member": "HF", "note": "Its own record lists a doubt.", "r²SCAN+rVV10": 0.77, "CCSD(T) on a cluster": 1.02, "HSE06-D3(BJ)": 0.82, "rev-vdW-DF2": 0.67, "RPBE": 0.72, "ωB97M-V on a cluster": 0.87}, {"member": "H₂O", "note": "Its own record lists a doubt. Its saddle is very loose, or another motion's.", "r²SCAN+rVV10": 0.55, "CCSD(T) on a cluster": 0.61, "HSE06-D3(BJ)": 0.56, "rev-vdW-DF2": 0.48, "RPBE": 0.5, "ωB97M-V on a cluster": 0.54}, {"member": "NH₃", "note": "Only a later part of the step has a saddle."}, {"member": "none", "note": "Its own record lists a doubt.", "r²SCAN+rVV10": 0.97, "CCSD(T) on a cluster": 1.23, "HSE06-D3(BJ)": 1.09, "rev-vdW-DF2": 0.94, "RPBE": 1.17, "ωB97M-V on a cluster": 1.12}], "agreement": {"margin": 0.03, "all methods but CCSD(T) on a cluster and RPBE and ωB97M-V on a cluster": {"on_each_member's_sign": {"agree": 3, "disagree": 0}, "on_each_pair's_order": {"agree": 3, "disagree": 0}}, "all methods": {"on_each_member's_sign": {"agree": 3, "disagree": 0}, "on_each_pair's_order": {"agree": 3, "disagree": 0}}, "HSE06-D3(BJ) against r²SCAN+rVV10": {"on_each_member's_sign": {"agree": 3, "disagree": 0}, "on_each_pair's_order": {"agree": 3, "disagree": 0}, "mean_difference": 0.06, "mean_absolute_difference_as_percent_of_the_mean_size": 7.9, "mean_absolute_difference_in_changes_between_members_as_percent_of_their_mean_size": 26.2}, "rev-vdW-DF2 against r²SCAN+rVV10": {"on_each_member's_sign": {"agree": 3, "disagree": 0}, "on_each_pair's_order": {"agree": 3, "disagree": 0}, "mean_difference": -0.0667, "mean_absolute_difference_as_percent_of_the_mean_size": 8.7, "mean_absolute_difference_in_changes_between_members_as_percent_of_their_mean_size": 16.7}, "CCSD(T) on a cluster against r²SCAN+rVV10": {"on_each_member's_sign": {"agree": 3, "disagree": 0}, "on_each_pair's_order": {"agree": 3, "disagree": 0}, "mean_difference": 0.19, "mean_absolute_difference_as_percent_of_the_mean_size": 24.9, "mean_absolute_difference_in_changes_between_members_as_percent_of_their_mean_size": 47.6}, "RPBE against r²SCAN+rVV10": {"on_each_member's_sign": {"agree": 3, "disagree": 0}, "on_each_pair's_order": {"agree": 3, "disagree": 0}, "mean_difference": 0.0333, "mean_absolute_difference_as_percent_of_the_mean_size": 13.1, "mean_absolute_difference_in_changes_between_members_as_percent_of_their_mean_size": 59.5}, "ωB97M-V on a cluster against r²SCAN+rVV10": {"on_each_member's_sign": {"agree": 3, "disagree": 0}, "on_each_pair's_order": {"agree": 3, "disagree": 0}, "mean_difference": 0.08, "mean_absolute_difference_as_percent_of_the_mean_size": 11.4, "mean_absolute_difference_in_changes_between_members_as_percent_of_their_mean_size": 38.1}}}, {"quantity": "the largest rise on the whole way from the reactants to the products, any desorption included, in eV", "methods_and_checks": ["Plane-wave PAW DFT on slabs in VASP 6.6.1, with no zero-point terms. A learned potential proposed the structures, r²SCAN+rVV10 converged them, and any other method is a single point on those. Where 17 saddles from the same search were set against experiments, mostly for small molecules on silicon and metals, r²SCAN+rVV10's energy from the gas was off by 0.38 eV on average (70% of their mean size), and too low in 16. Against seven measured activation energies of eliminations from silanes, halodisilanes and germanes in the gas, r²SCAN+rVV10 with zero-point terms was off by 0.18 eV on average (8%), and missed our mark on the changes between like reactions (0.28 eV off, or about 100% of their mean size). On those molecules ωB97M-V (7%) and CCSD(T) (5%) met our marks. The highest step of one atom's removal didn't predict the measured activation energies of eight whole etches of Si and SiO₂, and missed our mark. Three of those, all by halogens or their atoms, had a stage for which no path to a stable product was found, and the other five were off by 0.8 eV on average (about 80%). These checks, and any counts of repeated searches, are from calculations in our DFT code, another code. The quickest 26 of 28 steps that were searched afresh in both codes had the same sort of outcome, though in one a search found only a part of the path. Their r²SCAN+rVV10 barriers and other energies differed by a mean 0.018 eV (under 2%), and by at most 0.05 eV but for two reaction energies (0.13 and 0.28 eV), whose searches probably found different products. The other 2 weren't compared. RPBE has no dispersion term, so can put a state that dispersion binds, as it does a large adsorbed molecule, far too high. The methods' agreement is therefore also counted without it. A value “on a cluster” is a hybrid's on the slab, corrected to the named method on a cluster that is cut from it, and so isn't independent of that hybrid's."], "members": [{"member": "HF", "note": "Its own record lists a doubt.", "r²SCAN+rVV10": 0.8, "CCSD(T) on a cluster": 1.02, "HSE06-D3(BJ)": 0.82, "rev-vdW-DF2": 0.67, "RPBE": 0.81, "ωB97M-V on a cluster": 0.87}, {"member": "H₂O", "note": "Its own record lists a doubt. It includes the relay's own desorption.", "r²SCAN+rVV10": 1.05, "CCSD(T) on a cluster": 0.91, "HSE06-D3(BJ)": 0.95, "rev-vdW-DF2": 0.88, "RPBE": 0.5, "ωB97M-V on a cluster": 0.95}, {"member": "NH₃", "note": "Only a later part of the step has a saddle."}, {"member": "none", "note": "Its own record lists a doubt.", "r²SCAN+rVV10": 0.97, "CCSD(T) on a cluster": 1.23, "HSE06-D3(BJ)": 1.09, "rev-vdW-DF2": 0.94, "RPBE": 1.17, "ωB97M-V on a cluster": 1.12}], "agreement": {"margin": 0.03, "all methods but CCSD(T) on a cluster and RPBE and ωB97M-V on a cluster": {"on_each_member's_sign": {"agree": 3, "disagree": 0}, "on_each_pair's_order": {"agree": 2, "disagree": 1}}, "all methods": {"on_each_member's_sign": {"agree": 3, "disagree": 0}, "on_each_pair's_order": {"agree": 1, "disagree": 2}}, "HSE06-D3(BJ) against r²SCAN+rVV10": {"on_each_member's_sign": {"agree": 3, "disagree": 0}, "on_each_pair's_order": {"agree": 2, "disagree": 1}, "mean_difference": 0.0133, "mean_absolute_difference_as_percent_of_the_mean_size": 8.5, "mean_absolute_difference_in_changes_between_members_as_percent_of_their_mean_size": 88.0}, "rev-vdW-DF2 against r²SCAN+rVV10": {"on_each_member's_sign": {"agree": 3, "disagree": 0}, "on_each_pair's_order": {"agree": 2, "disagree": 1}, "mean_difference": -0.11, "mean_absolute_difference_as_percent_of_the_mean_size": 11.7, "mean_absolute_difference_in_changes_between_members_as_percent_of_their_mean_size": 56.0}, "CCSD(T) on a cluster against r²SCAN+rVV10": {"on_each_member's_sign": {"agree": 3, "disagree": 0}, "on_each_pair's_order": {"agree": 1, "disagree": 2}, "mean_difference": 0.113, "mean_absolute_difference_as_percent_of_the_mean_size": 22.0, "mean_absolute_difference_in_changes_between_members_as_percent_of_their_mean_size": 160.0}, "RPBE against r²SCAN+rVV10": {"on_each_member's_sign": {"agree": 3, "disagree": 0}, "on_each_pair's_order": {"agree": 1, "disagree": 2}, "mean_difference": -0.113, "mean_absolute_difference_as_percent_of_the_mean_size": 27.0, "mean_absolute_difference_in_changes_between_members_as_percent_of_their_mean_size": 300.0}, "ωB97M-V on a cluster against r²SCAN+rVV10": {"on_each_member's_sign": {"agree": 3, "disagree": 0}, "on_each_pair's_order": {"agree": 2, "disagree": 1}, "mean_difference": 0.04, "mean_absolute_difference_as_percent_of_the_mean_size": 11.3, "mean_absolute_difference_in_changes_between_members_as_percent_of_their_mean_size": 100.0}}}, {"quantity": "the saddle's energy from the gas, in eV", "methods_and_checks": ["Plane-wave PAW DFT on slabs in VASP 6.6.1, with no zero-point terms. A learned potential proposed the structures, r²SCAN+rVV10 converged them, and any other method is a single point on those. Where 17 saddles from the same search were set against experiments, mostly for small molecules on silicon and metals, r²SCAN+rVV10's energy from the gas was off by 0.38 eV on average (70% of their mean size), and too low in 16. Against seven measured activation energies of eliminations from silanes, halodisilanes and germanes in the gas, r²SCAN+rVV10 with zero-point terms was off by 0.18 eV on average (8%), and missed our mark on the changes between like reactions (0.28 eV off, or about 100% of their mean size). On those molecules ωB97M-V (7%) and CCSD(T) (5%) met our marks. The highest step of one atom's removal didn't predict the measured activation energies of eight whole etches of Si and SiO₂, and missed our mark. Three of those, all by halogens or their atoms, had a stage for which no path to a stable product was found, and the other five were off by 0.8 eV on average (about 80%). These checks, and any counts of repeated searches, are from calculations in our DFT code, another code. The quickest 26 of 28 steps that were searched afresh in both codes had the same sort of outcome, though in one a search found only a part of the path. Their r²SCAN+rVV10 barriers and other energies differed by a mean 0.018 eV (under 2%), and by at most 0.05 eV but for two reaction energies (0.13 and 0.28 eV), whose searches probably found different products. The other 2 weren't compared. RPBE has no dispersion term, so can put a state that dispersion binds, as it does a large adsorbed molecule, far too high. The methods' agreement is therefore also counted without it. A value “on a cluster” is a hybrid's on the slab, corrected to the named method on a cluster that is cut from it, and so isn't independent of that hybrid's."], "members": [{"member": "HF", "note": "Its own record lists a doubt.", "r²SCAN+rVV10": -0.08, "CCSD(T) on a cluster": 0.44, "HSE06-D3(BJ)": 0.21, "rev-vdW-DF2": 0.04, "RPBE": 0.81, "ωB97M-V on a cluster": 0.25}, {"member": "H₂O", "note": "Its own record lists a doubt. Its saddle is very loose, or another motion's.", "r²SCAN+rVV10": -0.58, "CCSD(T) on a cluster": -0.18, "HSE06-D3(BJ)": -0.32, "rev-vdW-DF2": -0.42, "RPBE": 0.36, "ωB97M-V on a cluster": -0.33}, {"member": "NH₃", "note": "Only a later part of the step has a saddle."}, {"member": "none", "note": "Its own record lists a doubt.", "r²SCAN+rVV10": 0.71, "CCSD(T) on a cluster": 1.03, "HSE06-D3(BJ)": 0.88, "rev-vdW-DF2": 0.74, "RPBE": 1.14, "ωB97M-V on a cluster": 0.89}], "agreement": {"margin": 0.03, "all methods but CCSD(T) on a cluster and RPBE and ωB97M-V on a cluster": {"on_each_member's_sign": {"agree": 2, "disagree": 1}, "on_each_pair's_order": {"agree": 3, "disagree": 0}}, "all methods": {"on_each_member's_sign": {"agree": 1, "disagree": 2}, "on_each_pair's_order": {"agree": 3, "disagree": 0}}, "HSE06-D3(BJ) against r²SCAN+rVV10": {"on_each_member's_sign": {"agree": 2, "disagree": 1}, "on_each_pair's_order": {"agree": 3, "disagree": 0}, "mean_difference": 0.24, "mean_absolute_difference_as_percent_of_the_mean_size": 52.6, "mean_absolute_difference_in_changes_between_members_as_percent_of_their_mean_size": 9.3}, "rev-vdW-DF2 against r²SCAN+rVV10": {"on_each_member's_sign": {"agree": 2, "disagree": 1}, "on_each_pair's_order": {"agree": 3, "disagree": 0}, "mean_difference": 0.103, "mean_absolute_difference_as_percent_of_the_mean_size": 22.6, "mean_absolute_difference_in_changes_between_members_as_percent_of_their_mean_size": 10.1}, "CCSD(T) on a cluster against r²SCAN+rVV10": {"on_each_member's_sign": {"agree": 2, "disagree": 1}, "on_each_pair's_order": {"agree": 3, "disagree": 0}, "mean_difference": 0.413, "mean_absolute_difference_as_percent_of_the_mean_size": 90.5, "mean_absolute_difference_in_changes_between_members_as_percent_of_their_mean_size": 15.5}, "RPBE against r²SCAN+rVV10": {"on_each_member's_sign": {"agree": 1, "disagree": 2}, "on_each_pair's_order": {"agree": 3, "disagree": 0}, "mean_difference": 0.753, "mean_absolute_difference_as_percent_of_the_mean_size": 165.0, "mean_absolute_difference_in_changes_between_members_as_percent_of_their_mean_size": 39.5}, "ωB97M-V on a cluster against r²SCAN+rVV10": {"on_each_member's_sign": {"agree": 2, "disagree": 1}, "on_each_pair's_order": {"agree": 3, "disagree": 0}, "mean_difference": 0.253, "mean_absolute_difference_as_percent_of_the_mean_size": 55.5, "mean_absolute_difference_in_changes_between_members_as_percent_of_their_mean_size": 11.6}}}, {"quantity": "the adsorption energy, in eV", "methods_and_checks": ["Plane-wave PAW DFT on slabs in VASP 6.6.1, with no zero-point terms. A learned potential proposed the structures, r²SCAN+rVV10 converged them, and any other method is a single point on those. Where 17 saddles from the same search were set against experiments, mostly for small molecules on silicon and metals, r²SCAN+rVV10's energy from the gas was off by 0.38 eV on average (70% of their mean size), and too low in 16. Against seven measured activation energies of eliminations from silanes, halodisilanes and germanes in the gas, r²SCAN+rVV10 with zero-point terms was off by 0.18 eV on average (8%), and missed our mark on the changes between like reactions (0.28 eV off, or about 100% of their mean size). On those molecules ωB97M-V (7%) and CCSD(T) (5%) met our marks. The highest step of one atom's removal didn't predict the measured activation energies of eight whole etches of Si and SiO₂, and missed our mark. Three of those, all by halogens or their atoms, had a stage for which no path to a stable product was found, and the other five were off by 0.8 eV on average (about 80%). These checks, and any counts of repeated searches, are from calculations in our DFT code, another code. The quickest 26 of 28 steps that were searched afresh in both codes had the same sort of outcome, though in one a search found only a part of the path. Their r²SCAN+rVV10 barriers and other energies differed by a mean 0.018 eV (under 2%), and by at most 0.05 eV but for two reaction energies (0.13 and 0.28 eV), whose searches probably found different products. The other 2 weren't compared. RPBE has no dispersion term, so can put a state that dispersion binds, as it does a large adsorbed molecule, far too high. The methods' agreement is therefore also counted without it. A value “on a cluster” is a hybrid's on the slab, corrected to the named method on a cluster that is cut from it, and so isn't independent of that hybrid's."], "members": [{"member": "HF", "note": "Its own record lists a doubt.", "r²SCAN+rVV10": -0.85, "CCSD(T) on a cluster": -0.58, "HSE06-D3(BJ)": -0.6, "rev-vdW-DF2": -0.62, "RPBE": 0.09, "ωB97M-V on a cluster": -0.63}, {"member": "H₂O", "note": "Its own record lists a doubt.", "r²SCAN+rVV10": -1.14, "CCSD(T) on a cluster": -0.8, "HSE06-D3(BJ)": -0.89, "rev-vdW-DF2": -0.9, "RPBE": -0.15, "ωB97M-V on a cluster": -0.88}, {"member": "NH₃", "note": "Its own record lists a doubt. Its path starts with one bond already parted, for which no saddle was located.", "r²SCAN+rVV10": -1.44, "CCSD(T) on a cluster": -1.04, "HSE06-D3(BJ)": -1.2, "rev-vdW-DF2": -1.25, "RPBE": -0.44, "ωB97M-V on a cluster": -1.14}, {"member": "none", "note": "Its own record lists a doubt.", "r²SCAN+rVV10": -0.26, "CCSD(T) on a cluster": -0.2, "HSE06-D3(BJ)": -0.2, "rev-vdW-DF2": -0.2, "RPBE": -0.03, "ωB97M-V on a cluster": -0.23}], "agreement": {"margin": 0.03, "all methods but CCSD(T) on a cluster and RPBE and ωB97M-V on a cluster": {"on_each_member's_sign": {"agree": 4, "disagree": 0}, "on_each_pair's_order": {"agree": 6, "disagree": 0}}, "all methods": {"on_each_member's_sign": {"agree": 2, "disagree": 1, "too_close_to_tell": 1}, "on_each_pair's_order": {"agree": 5, "disagree": 1}}, "HSE06-D3(BJ) against r²SCAN+rVV10": {"on_each_member's_sign": {"agree": 4, "disagree": 0}, "on_each_pair's_order": {"agree": 6, "disagree": 0}, "mean_difference": 0.2, "mean_absolute_difference_as_percent_of_the_mean_size": 21.7, "mean_absolute_difference_in_changes_between_members_as_percent_of_their_mean_size": 15.1}, "rev-vdW-DF2 against r²SCAN+rVV10": {"on_each_member's_sign": {"agree": 4, "disagree": 0}, "on_each_pair's_order": {"agree": 6, "disagree": 0}, "mean_difference": 0.18, "mean_absolute_difference_as_percent_of_the_mean_size": 19.5, "mean_absolute_difference_in_changes_between_members_as_percent_of_their_mean_size": 15.1}, "CCSD(T) on a cluster against r²SCAN+rVV10": {"on_each_member's_sign": {"agree": 4, "disagree": 0}, "on_each_pair's_order": {"agree": 6, "disagree": 0}, "mean_difference": 0.267, "mean_absolute_difference_as_percent_of_the_mean_size": 29.0, "mean_absolute_difference_in_changes_between_members_as_percent_of_their_mean_size": 28.5}, "RPBE against r²SCAN+rVV10": {"on_each_member's_sign": {"agree": 2, "disagree": 1, "too_close_to_tell": 1}, "on_each_pair's_order": {"agree": 5, "disagree": 1}, "mean_difference": 0.79, "mean_absolute_difference_as_percent_of_the_mean_size": 85.6, "mean_absolute_difference_in_changes_between_members_as_percent_of_their_mean_size": 61.6}, "ωB97M-V on a cluster against r²SCAN+rVV10": {"on_each_member's_sign": {"agree": 4, "disagree": 0}, "on_each_pair's_order": {"agree": 6, "disagree": 0}, "mean_difference": 0.202, "mean_absolute_difference_as_percent_of_the_mean_size": 22.0, "mean_absolute_difference_in_changes_between_members_as_percent_of_their_mean_size": 22.2}}}, {"quantity": "the reaction energy, in eV", "methods_and_checks": ["Plane-wave PAW DFT on slabs in VASP 6.6.1, with no zero-point terms. A learned potential proposed the structures, r²SCAN+rVV10 converged them, and any other method is a single point on those. Where 17 saddles from the same search were set against experiments, mostly for small molecules on silicon and metals, r²SCAN+rVV10's energy from the gas was off by 0.38 eV on average (70% of their mean size), and too low in 16. Against seven measured activation energies of eliminations from silanes, halodisilanes and germanes in the gas, r²SCAN+rVV10 with zero-point terms was off by 0.18 eV on average (8%), and missed our mark on the changes between like reactions (0.28 eV off, or about 100% of their mean size). On those molecules ωB97M-V (7%) and CCSD(T) (5%) met our marks. The highest step of one atom's removal didn't predict the measured activation energies of eight whole etches of Si and SiO₂, and missed our mark. Three of those, all by halogens or their atoms, had a stage for which no path to a stable product was found, and the other five were off by 0.8 eV on average (about 80%). These checks, and any counts of repeated searches, are from calculations in our DFT code, another code. The quickest 26 of 28 steps that were searched afresh in both codes had the same sort of outcome, though in one a search found only a part of the path. Their r²SCAN+rVV10 barriers and other energies differed by a mean 0.018 eV (under 2%), and by at most 0.05 eV but for two reaction energies (0.13 and 0.28 eV), whose searches probably found different products. The other 2 weren't compared. RPBE has no dispersion term, so can put a state that dispersion binds, as it does a large adsorbed molecule, far too high. The methods' agreement is therefore also counted without it. A value “on a cluster” is a hybrid's on the slab, corrected to the named method on a cluster that is cut from it, and so isn't independent of that hybrid's. A relay comes back unchanged, so it can't change this energy. Any differences here only show which forms of the surface and the product each case's search found."], "members": [{"member": "HF", "note": "Its own record lists a doubt. It's to the lowest product found. The path's own is -0.20 eV in r²SCAN+rVV10.", "r²SCAN+rVV10": -0.26, "HSE06-D3(BJ)": -0.23, "rev-vdW-DF2": -0.3, "RPBE": -0.63}, {"member": "H₂O", "note": "Its own record lists a doubt. It's to the lowest product found. The path's own is -0.20 eV in r²SCAN+rVV10.", "r²SCAN+rVV10": -0.26, "HSE06-D3(BJ)": -0.23, "rev-vdW-DF2": -0.3, "RPBE": -0.63}, {"member": "NH₃", "note": "Its own record lists a doubt. It's to the lowest product found. The path's own is -0.20 eV in r²SCAN+rVV10.", "r²SCAN+rVV10": -0.27, "HSE06-D3(BJ)": -0.23, "rev-vdW-DF2": -0.3, "RPBE": -0.63}, {"member": "none", "note": "Its own record lists a doubt.", "r²SCAN+rVV10": -0.26, "CCSD(T) on a cluster": -0.24, "HSE06-D3(BJ)": -0.23, "rev-vdW-DF2": -0.3, "RPBE": -0.63, "ωB97M-V on a cluster": -0.25}], "agreement": {"margin": 0.03, "all methods but RPBE and CCSD(T) on a cluster and ωB97M-V on a cluster": {"on_each_member's_sign": {"agree": 4, "disagree": 0}, "on_each_pair's_order": {"agree": 0, "disagree": 0, "too_close_to_tell": 6}}, "all methods": {"on_each_member's_sign": {"agree": 4, "disagree": 0}, "on_each_pair's_order": {"agree": 0, "disagree": 0, "too_close_to_tell": 6}}, "HSE06-D3(BJ) against r²SCAN+rVV10": {"on_each_member's_sign": {"agree": 4, "disagree": 0}, "on_each_pair's_order": {"agree": 0, "disagree": 0, "too_close_to_tell": 6}, "mean_difference": 0.0325, "mean_absolute_difference_as_percent_of_the_mean_size": 12.4, "mean_absolute_difference_in_changes_between_members_as_percent_of_their_mean_size": null}, "rev-vdW-DF2 against r²SCAN+rVV10": {"on_each_member's_sign": {"agree": 4, "disagree": 0}, "on_each_pair's_order": {"agree": 0, "disagree": 0, "too_close_to_tell": 6}, "mean_difference": -0.0375, "mean_absolute_difference_as_percent_of_the_mean_size": 14.3, "mean_absolute_difference_in_changes_between_members_as_percent_of_their_mean_size": null}, "RPBE against r²SCAN+rVV10": {"on_each_member's_sign": {"agree": 4, "disagree": 0}, "on_each_pair's_order": {"agree": 0, "disagree": 0, "too_close_to_tell": 6}, "mean_difference": -0.367, "mean_absolute_difference_as_percent_of_the_mean_size": 140.0, "mean_absolute_difference_in_changes_between_members_as_percent_of_their_mean_size": null}}}]}